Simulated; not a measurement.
{"formula": "CsGaS2", "space_group": "C2/c", "property": "electronic permittivity and Born charges", "method": {"name": "HSE06 perturbation theory, with the ions held, on the structure from r²SCAN+rVV10", "program": "dft", "known_error": "In our tests of HSE06 on 19 crystals without moments, the electronic permittivity was typically 2% from the measured one, and at worst 35% too low."}, "notes": ["The indices and the reflectance, at normal incidence, hold well below the gap and above the vibrations, and the polarisability is by Clausius and Mossotti's relation. A single permittivity is a mean over directions, and the single index and the reflectance follow from the mean electronic permittivity. The principal indices are listed lowest first, and the birefringence is their spread.", "Tensors have x along a and y in the plane of a and b, and a Born tensor is that of the atom at its site's listed position, with a row for each direction of the field.", "The structure's stability wasn't tested in HSE06.", "The remaining notes are on the crystal's structure and ground state.", "A real form can lie above another if it is made at high pressure or temperature. DFT can also misrank two forms, as r²SCAN puts rutile above anatase, and hcp Co above bcc.", "The gap in r²SCAN+rVV10 is typically 20 to 30% too narrow, by our tests."], "values": {"electronic_permittivity": 3.6, "refractive_index": 1.9, "principal_refractive_indices": [1.817, 1.834, 2.035], "birefringence": 0.217, "reflectance_below_the_gap": 0.096, "electronic_polarisability_Å3_per_formula_unit": 13.4, "electronic_permittivity_tensor": [[3.5, 0, -0.29], [0, 3.3, 0], [-0.29, 0, 4.01]], "born_charges_e": [{"site": "Cs", "mean": 1.37, "tensor": [[1.4, 0, -0.01], [0, 1.4, 0], [-0.05, 0, 1.32]]}, {"site": "Ga", "mean": 2.14, "tensor": [[1.85, 0, -0.68], [0, 1.35, 0], [-0.64, 0, 3.22]]}, {"site": "S", "mean": -1.76, "tensor": [[-1.62, 0.34, 0.35], [0.29, -1.38, 0.24], [0.35, 0.25, -2.27]]}]}, "structure": {"cell": {"a": 7.338, "b": 12.148, "c": 5.9, "beta": 113.45}, "sites": [["Cs", "4e", 0, 0.1443, 0.25], ["Ga", "4e", 0, 0.5033, 0.25], ["S", "8f", 0.1829, 0.3983, 0.0956]], "relaxed_in": "r²SCAN+rVV10", "starting_structure": "a measured one from the Crystallography Open Database"}, "ground_state": {"method": "r²SCAN+rVV10", "program": "dft", "energy_above_hull_meV_per_atom": 26, "magnetic_order": "none"}, "notes_on_the_results": {"notes": ["The remaining notes are on the crystal's structure and ground state.", "The crystal lies 26 meV per atom above another structure of this formula, one from OQMD in space group C2/c too but with its atoms arranged differently."]}, "run_times": {"this_property": ["HSE06 single point (8 atoms, 12 k-points): 7 s on 16 vCPUs (AMD EPYC).", "HSE06 DFPT permittivity and Born charges with their ground state (8 atoms, 12 k-points, further k-points of its own for the field's response): 52 s on 16 vCPUs (AMD EPYC).", "Together these used 16 vCPU-minutes."]}}